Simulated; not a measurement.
{"formula": "Sc2Pd3Cu", "space_group": "P-3m1", "property": "phonon spectrum", "method": {"name": "harmonic phonons by finite displacements in r²SCAN", "program": "Our DFT code for the forces and phonopy 4.13 for the interpolation, with our own scripts for the force constants and sums", "known_error": "In our tests of r²SCAN, 11 of 136 crystals with a measured structure had an imaginary mode, and in 7 crystals whose lowest mode was at 20i to 73i cm⁻¹, VASP's lay within 9 cm⁻¹ of it."}, "notes": ["The electrons are smeared by 0.15 eV, which weakens any anomaly that comes from the Fermi surface.", "The zone's boundary is listed only where a wave doubles the cell.", "The k-points can move a metal's low modes far: in our tests a denser mesh raised one by half in one metal, and made a large imaginary one real in another.", "A negative frequency is an imaginary one.", "Wavevectors q are in the reciprocal axes of the conventional cell."], "caution": "Some of these results are doubtful; see the notes after them.", "structure": {"cell": {"a": 4.508, "c": 11.02}, "sites": [["Sc", "1a", 0, 0, 0], ["Sc", "1b", 0, 0, 0.5], ["Sc", "2d", "1/3", "2/3", 0.1872], ["Pd", "2c", 0, 0, 0.2532], ["Pd", "2d", "1/3", "2/3", 0.4274], ["Pd", "2d", "1/3", "2/3", 0.918], ["Cu", "2d", "1/3", "2/3", 0.6691]], "relaxed_in": "r²SCAN", "starting_structure": "a calculated one from the Alexandria database"}, "values": {"has_imaginary_modes": null, "highest_frequency_cm-1": 264, "optical_frequencies_at_gamma_cm-1": [15, 15, 49, 49, 78, 83, 83, 93, 102, 103, 103, 108, 108, 108, 116, 136, 136, 139, 139, 156, 159, 190, 197, 197, 209, 211, 211, 214, 214, 221, 241, 241, 247], "frequencies_at_zone_boundary_cm-1": {"A": [-8, -8, 14, 14, 52, 52, 67, 72, 83, 83, 83, 102, 102, 104, 104, 106, 106, 110, 136, 136, 139, 139, 156, 159, 194, 198, 198, 204, 211, 211, 214, 214, 219, 242, 242, 248], "L": [5, 44, 57, 62, 70, 77, 79, 80, 82, 89, 91, 98, 98, 101, 104, 111, 113, 118, 131, 131, 133, 136, 154, 157, 177, 183, 192, 204, 209, 212, 213, 222, 230, 234, 242, 263], "M": [10, 31, 55, 63, 63, 64, 79, 82, 88, 89, 92, 99, 101, 103, 104, 112, 113, 127, 130, 131, 133, 138, 149, 160, 178, 183, 190, 205, 209, 213, 216, 223, 224, 234, 243, 264]}, "dispersion_cm-1": {"(ζ, 0, 0)": {"ζ = 0": [0, 0, 0, 15, 15, 49, 49, 78, 83, 83, 93, 102, 103, 103, 108, 108, 108, 116, 136, 136, 139, 139, 157, 159, 190, 197, 197, 209, 211, 211, 215, 215, 221, 241, 241, 247], "ζ = 1/4*": [25, 29, 45, 58, 64, 73, 80, 82, 82, 85, 90, 95, 96, 101, 101, 106, 106, 118, 132, 133, 135, 135, 156, 159, 187, 189, 191, 206, 210, 215, 216, 218, 224, 238, 244, 252], "ζ = 1/2": [10, 31, 55, 63, 63, 64, 79, 82, 88, 89, 92, 99, 101, 103, 104, 112, 113, 127, 130, 131, 133, 138, 149, 160, 178, 183, 190, 205, 209, 213, 216, 223, 224, 234, 243, 264]}, "(ζ, ζ, 0)": {"ζ = 0": [0, 0, 0, 15, 15, 49, 49, 78, 83, 83, 93, 102, 103, 103, 108, 108, 108, 116, 136, 136, 139, 139, 157, 159, 190, 197, 197, 209, 211, 211, 215, 215, 221, 241, 241, 247], "ζ = 1/3*": [23, 52, 52, 76, 76, 80, 80, 91, 94, 94, 95, 98, 98, 98, 100, 100, 105, 109, 126, 137, 137, 142, 153, 153, 164, 191, 191, 204, 212, 215, 215, 220, 220, 249, 249, 249], "ζ = 1/2": [10, 31, 55, 63, 63, 64, 79, 82, 88, 89, 92, 99, 101, 103, 104, 112, 113, 127, 130, 131, 133, 138, 149, 160, 178, 183, 190, 205, 209, 213, 216, 223, 224, 234, 243, 264]}, "(0, 0, ζ)": {"ζ = 0": [0, 0, 0, 15, 15, 49, 49, 78, 83, 83, 93, 102, 103, 103, 108, 108, 108, 116, 136, 136, 139, 139, 157, 159, 190, 197, 197, 209, 211, 211, 215, 215, 221, 241, 241, 247], "ζ = 1/4*": [-4, -4, 14, 14, 37, 51, 51, 80, 83, 83, 90, 99, 103, 103, 107, 107, 108, 112, 136, 136, 139, 139, 156, 159, 192, 198, 198, 207, 211, 211, 214, 214, 220, 242, 242, 247], "ζ = 1/2": [-8, -8, 14, 14, 52, 52, 67, 72, 83, 83, 83, 102, 102, 104, 104, 106, 106, 110, 136, 136, 139, 139, 156, 159, 194, 198, 198, 204, 211, 211, 214, 214, 219, 242, 242, 248]}}, "density_of_states": {"bin_width_cm-1": 20, "percent_of_modes": [1, 3, 6, 8, 18, 13, 11, 6, 1, 7, 12, 6, 6, 0], "percent_imaginary": "<0.1"}, "mean_frequency_cm-1": null, "zero_point_energy_meV_per_atom": null, "vibrational_entropy_J_per_K_mol_atoms": null, "isochoric_heat_capacity_J_per_K_mol_atoms": null}, "ground_state": {"method": "r²SCAN", "program": "our DFT code", "energy_above_hull_meV_per_atom": 61, "magnetic_order": "none"}, "notes_on_the_results": {"notes": ["The force constants are from frozen waves at 4 distinct wavevectors, on a superlattice that is at least 9 Å across. The softest waves were calculated again with more k-points. One more wave was calculated, where the interpolation was imaginary.", "It isn't settled whether any mode is imaginary. The lowest calculated mode is 8i cm⁻¹ at q = (0, 0, 1/3). That mode's stiffness is within the calculation's noise of zero. It has 71% of its kinetic energy on Pd and 22% on Sc, and moves the atoms mostly perpendicular to c.", "The sums over the modes don't count as values, since they need every mode to be real, which is in doubt. With every imaginary mode taken as a real one of the same size, the sums over the zone give a mean frequency of 136 cm⁻¹, a zero-point energy of 25.3 meV per atom, and at 298 K an entropy of 39.2 and a heat capacity of 23.9 J/(K·mol of atoms). The lowest gap in the spectrum runs from 142 to 149 cm⁻¹.", "The dispersion's lines are in the reciprocal axes of the conventional cell, and run from Γ up to the wave that doubles the primitive cell. A point with * is interpolated, which is least sure for the lowest branches, and can make a real mode imaginary. On a superlattice under 10 Å across, a low mode with * can be off by half or more, as one was in our test of HfVGe. Here the interpolation may well make the lowest modes too soft."]}, "run_times": {"this_property": ["Our DFT code, r²SCAN single point (12 atoms, 400 k-points): 16 s on 4 vCPUs (AMD EPYC).", "Our DFT code, r²SCAN single point, 92 runs: from 13 s (12 atoms, 1,152 k-points) to 27 min (24 atoms, 576 k-points) on 16 vCPUs, summing to 10 h.", "phonopy, phonon spectrum and thermal properties from given force constants (12 atoms): 2 s on 4 vCPUs (AMD EPYC).", "phonopy, phonon density of states from given force constants (12 atoms): 1 s on 4 vCPUs (AMD EPYC).", "phonopy, phonon dispersion from given force constants (12 atoms): 2 s on 4 vCPUs (AMD EPYC).", "Together these used 166 vCPU-hours."]}}